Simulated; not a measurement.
{"formula": "NbSeI", "space_group": "R3m", "property": "a calculation that gave no result", "of": {"calculation": "a fit to the energies of spin orders", "settings": {"transition": "Curie"}}, "method": {"name": "a fit to the energies of spin orders, for the crystal as relaxed in r²SCAN+rVV10", "program": "The DFT code for the ground state"}, "notes": ["Those differ slightly, which adds to the error of any difference between the runs, and can by itself fail a check.", "The remaining notes are on the crystal's structure and ground state.", "Without a U, the gap in r²SCAN+rVV10 of a compound with moments on an open d shell can be several times too narrow.", "r²SCAN+rVV10 can choose the wrong magnetic order, or give one to a crystal that really has none."], "caution": "The crystal's structure or ground state is in some doubt; see the notes after the results.", "structure": {"cell": {"a": 7.74, "c": 18.4}, "sites": [["Nb", "3a", 0, 0, 0], ["Nb", "9b", 0.1348, 0.8652, 0.8785], ["Se", "3a", 0, 0, 0.7804], ["Se", "9b", 0.1548, 0.8452, 0.6165], ["I", "3a", 0, 0, 0.2848], ["I", "9b", 0.1626, 0.8374, 0.1165]], "relaxed_in": "r²SCAN+rVV10", "starting_structure": "a measured one from the Crystallography Open Database"}, "ground_state": {"method": "r²SCAN+rVV10", "program": "dft", "energy_above_hull_meV_per_atom": 0, "magnetic_order": "ferromagnetic", "kind_of_order_is_decided_in_this_method": false}, "notes_on_the_results": {"notes": ["The calculation in r²SCAN+rVV10 gave no ordering temperature. The couplings were to be fitted to the energies of collinear orders. 11 runs were made, in cells of up to 24 atoms, of which 4 are left out, for moments that changed their sizes or directions. The k-meshes have 32 to 64 points. That leaves too few to fix the couplings, so there are no values. Spins that turn over or change size with their order don't follow a Heisenberg model.", "The remaining notes are on the crystal's structure and ground state.", "The crystal's relaxation began in space group F-43m with 12 atoms in the primitive cell, and didn't keep that symmetry.", "The magnetic order is undecided, since the lowest states are too close to rank with confidence."]}, "run_times": {"this_calculation": ["r²SCAN+rVV10 single point, 4 runs (spin-polarised): from 54 s (12 atoms, 4×4×4 k-mesh) to 1.9 min (24 atoms, 36 k-points) on 16 vCPUs (AMD EPYC), summing to 6.0 min.", "r²SCAN+rVV10 single point, 6 runs (24 atoms, spin-polarised): from 18 s (32 k-points) to 44 s (36 k-points) on 16 vCPUs (AMD EPYC), summing to 3.1 min.", "r²SCAN+rVV10 single point (12 atoms, 4×4×4 k-mesh, spin-polarised): 23 s on 4 vCPUs (AMD EPYC).", "Together these used 2.5 vCPU-hours."]}}